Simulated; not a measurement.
{"formula": "ScTiAl", "space_group": "P6_3/mmc", "property": "orbital make-up of the electronic states", "method": {"name": "r²SCAN, with Löwdin's projections of the states", "program": "our DFT code", "known_error": "In our tests on 61 crystals, our DFT code and VASP agreed within 0.05 eV on a centre and 1 point on a share nine times in ten, but another choice of orbitals often changes a share by 10 to 60% of itself, and typically moves a centre by 0.1 eV, or by 0.3 for an early metal's d and 0.7 for a metal's p."}, "notes": ["Our DFT code projects the states on free atoms' orbitals, made orthogonal by Löwdin's method, and our own script averages over energy, so counts and shares are approximate.", "A shell's centre is the mean energy of the middle 80% of its filled states, over all its element's atoms, and its marks are the means around their 10% and 90% points. Its count includes its share of the bonds, so a formally empty shell has one too.", "Energies are from the Fermi level, and states are counted down to −17 eV. A shell may have gaps between its marks, so its centre is a mean and needn't be a level. Weight in a distant band can pull a mark far out, and the centre too.", "Densities of states are of both spins, and are converged to about 5%, except beside narrow peaks and in dips. Those at the Fermi level are averaged over about 0.1 eV, so beside a steep edge they take in its tail.", "The rest of the states lies in shells that aren't named, such as most elements' outer s, or in no orbital, as between the atoms. Most metals' empty p shells aren't projected on, so their neighbours' counts and shares take in part of that weight.", "The d shell of Sc is wide enough to take in part of the neighbours' states, so its weight in the filled states and at the Fermi level can be too high.", "The remaining notes are on the crystal's structure and ground state.", "r²SCAN can give a metal moments that are too large, or that the real one lacks, and can choose the wrong order."], "values": {"filled_shells": {"Sc 3d": {"electrons_per_atom": 1.9, "centre_eV": -1.39, "lower_mark_eV": -3.9, "upper_mark_eV": -0.4}, "Ti 3d": {"electrons_per_atom": 2.9, "centre_eV": -1.16, "lower_mark_eV": -3.1, "upper_mark_eV": -0.3}, "Al 3p": {"electrons_per_atom": 2.7, "centre_eV": -1.99, "lower_mark_eV": -4.1, "upper_mark_eV": -0.8}}, "states_at_the_fermi_level_per_eV_per_atom": 0.44, "mean_states_per_eV_per_atom_in_ranges_from_the_fermi_level": {"−1.5 to 0 eV": 1.0, "−0.3 to 0 eV": 0.58, "0 to 0.3 eV": 0.43, "0 to 1.5 eV": 0.97}, "shares_at_the_fermi_level_percent": {"Ti 3d": 61, "Sc 3d": 24, "Al 3p": 7, "the rest": 9}, "states_at_the_fermi_level_per_eV_per_atom_of_its_element": {"Sc 3d": 0.31, "Ti 3d": 0.79, "Al 3p": 0.09}}, "structure": {"cell": {"a": 4.731, "c": 5.862}, "sites": [["Sc", "2a", 0, 0, 0], ["Ti", "2c", "1/3", "2/3", 0.25], ["Al", "2d", "1/3", "2/3", 0.75]], "relaxed_in": "r²SCAN", "starting_structure": "a calculated one from the Alexandria database"}, "ground_state": {"method": "r²SCAN", "program": "our DFT code", "energy_above_hull_meV_per_atom": 61, "magnetic_order": "ferromagnetic"}, "notes_on_the_results": {"notes": ["Within 1.5 eV of the Fermi level the density of states, per eV and atom and averaged over about 0.1 eV, is highest (1.57) at +0.95 eV. Within 1.5 eV of the Fermi level it is lowest (0.41) at +0.15 eV."]}, "run_times": {"this_property": ["Our DFT code, r²SCAN single point with density of states (6 atoms, 486 k-points, 2,816-point k-mesh for the density of states, spin-polarised): 12 s on 16 vCPUs (AMD EPYC)."]}}